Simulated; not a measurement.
{"formula": "ZrOSe", "space_group": "P2_13", "property": "electronic permittivity and Born charges", "method": {"name": "HSE06 perturbation theory, with the ions held, on the structure from r²SCAN", "program": "dft", "known_error": "In our tests of HSE06 on 19 crystals without moments, the electronic permittivity was typically 2% from the measured one, and at worst 35% too low."}, "notes": ["The indices and the reflectance, at normal incidence, hold well below the gap and above the vibrations, and the polarisability is by Clausius and Mossotti's relation.", "Tensors have x along a and y in the plane of a and b, and a Born tensor is that of the atom at its site's listed position, with a row for each direction of the field.", "The structure's stability wasn't tested in HSE06.", "The remaining notes are on the crystal's structure and ground state.", "The gap in r²SCAN is typically 20 to 30% too narrow, by our tests."], "structure": {"cell": {"a": 5.845}, "sites": [["Zr", "4a", 0.0779, 0.0779, 0.0779], ["O", "4a", 0.6504, 0.6504, 0.6504], ["Se", "4a", 0.3413, 0.3413, 0.3413]], "relaxed_in": "r²SCAN", "starting_structure": "a calculated one from the Materials Project"}, "values": {"electronic_permittivity": 7.72, "refractive_index": 2.78, "principal_refractive_indices": [2.778, 2.778, 2.778], "birefringence": 0.0, "reflectance_below_the_gap": 0.222, "electronic_polarisability_Å3_per_formula_unit": 8.24, "electronic_permittivity_tensor": [[7.72, 0, 0], [0, 7.72, 0], [0, 0, 7.72]], "born_charges_e": [{"site": "Zr", "mean": 5.22, "tensor": [[5.22, -0.28, -0.05], [-0.05, 5.22, -0.28], [-0.28, -0.05, 5.22]]}, {"site": "O", "mean": -3.2, "tensor": [[-3.2, 0.58, 0.65], [0.65, -3.2, 0.58], [0.58, 0.65, -3.2]]}, {"site": "Se", "mean": -2.02, "tensor": [[-2.02, -0.07, 0.19], [0.19, -2.02, -0.07], [-0.07, 0.19, -2.02]]}]}, "ground_state": {"method": "r²SCAN", "program": "dft", "energy_above_hull_meV_per_atom": 34, "magnetic_order": "none"}, "notes_on_the_results": {"notes": ["The remaining notes are on the crystal's structure and ground state.", "An estimate puts this formula's other structure higher. It rests on a stored DFT result in the DFT code's r²SCAN+rVV10, shifted by a fit to the scale of the DFT code's r²SCAN. Only the shift depends on a structure that a learned potential relaxed."]}, "run_times": {"this_property": ["HSE06 single point (12 atoms, 3×3×3 k-mesh): 9 s on 16 vCPUs (AMD EPYC).", "HSE06 DFPT permittivity and Born charges with their ground state (12 atoms, 3×3×3 k-mesh, further k-points of its own for the field's response): 46 s on 16 vCPUs (Intel Xeon).", "Together these used 15 vCPU-minutes."]}}